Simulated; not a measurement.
{"series": "Capture at the levels of Hf_Al–Ti_Al in wurtzite AlN", "what_changes": "the charge", "about": "These values are gathered from the members' own records, and the series may have further members that aren't given here. A pair of members is compared in the methods that have both. The methods disagree on it if two put it in opposite orders, each by more than any stated margin, and it's otherwise too close to tell if one is within that margin. Signs are counted likewise. A percentage is null where the mean size is within the margin. Agreement between methods doesn't show that they're right.", "quantities": [{"quantity": "the level above the valence band, in eV", "methods_and_checks": ["DFT, in supercells of 120 to 224 sites, with the screened hybrid HSE06, r²SCAN with 1/ε∞ of exact exchange (DD-r²SCAN), the middle-range hybrid HISS and plain r²SCAN. Each has its own band edges and its own curves, along the line between the two charges' minima. A small v is a vacancy. HSE06's levels passed their lab check, missing 55 measured ones, mostly in Si, Ge and GaN, by 0.13 eV on average (10% of the gap), while HISS's and r²SCAN's failed it. HSE06's differences within a host missed by 0.14 eV, nearly their own mean size, its only three in oxides were about 0.4 eV too shallow, and no gate oxide or silicon nitride was checked."], "members": [{"member": "(+2/+1)", "note": "Its own record has further notes.", "HSE06": 2.84, "DD-r²SCAN": 3.22, "HISS": 2.99, "r²SCAN": 2.48}, {"member": "(0/-1)", "note": "Its own record has further notes.", "HSE06": 5.03, "DD-r²SCAN": 5.52, "HISS": 5.58, "r²SCAN": 4.37}], "agreement": {"margin": 0.03, "all methods": {"on_each_member's_sign": {"disagree": 0}, "on_each_pair's_order": {"disagree": 0}}, "DD-r²SCAN against HSE06": {"on_each_member's_sign": {"disagree": 0}, "on_each_pair's_order": {"disagree": 0}, "mean_difference": 0.435, "mean_absolute_difference_as_percent_of_the_mean_size": 11.1, "mean_absolute_difference_in_changes_between_members_as_percent_of_their_mean_size": 5.0}, "HISS against HSE06": {"on_each_member's_sign": {"disagree": 0}, "on_each_pair's_order": {"disagree": 0}, "mean_difference": 0.35, "mean_absolute_difference_as_percent_of_the_mean_size": 8.9, "mean_absolute_difference_in_changes_between_members_as_percent_of_their_mean_size": 18.3}, "r²SCAN against HSE06": {"on_each_member's_sign": {"disagree": 0}, "on_each_pair's_order": {"disagree": 0}, "mean_difference": -0.51, "mean_absolute_difference_as_percent_of_the_mean_size": 13.0, "mean_absolute_difference_in_changes_between_members_as_percent_of_their_mean_size": 13.7}}}, {"quantity": "the mean of the two charges' relaxation energies, in eV", "methods_and_checks": ["DFT, in supercells of 120 to 224 sites, with the screened hybrid HSE06, r²SCAN with 1/ε∞ of exact exchange (DD-r²SCAN), the middle-range hybrid HISS and plain r²SCAN. Each has its own band edges and its own curves, along the line between the two charges' minima. A small v is a vacancy. These missed their lab check: 20 in HSE06, mostly in GaN, were too large by 0.17 eV on average (53% of their mean), as an offset and not a factor, though changes within a host were good to 28%."], "members": [{"member": "(+2/+1)", "note": "Its own record has further notes.", "HSE06": 0.84, "DD-r²SCAN": 0.89, "HISS": 0.95, "r²SCAN": 0.75}, {"member": "(0/-1)", "note": "Its own record has further notes.", "HSE06": 0.7, "DD-r²SCAN": 0.76, "HISS": 0.77, "r²SCAN": 0.67}], "agreement": {"margin": 0.03, "all methods": {"on_each_member's_sign": {"disagree": 0}, "on_each_pair's_order": {"disagree": 0}}, "DD-r²SCAN against HSE06": {"on_each_member's_sign": {"disagree": 0}, "on_each_pair's_order": {"disagree": 0}, "mean_difference": 0.055, "mean_absolute_difference_as_percent_of_the_mean_size": 7.1, "mean_absolute_difference_in_changes_between_members_as_percent_of_their_mean_size": 7.1}, "HISS against HSE06": {"on_each_member's_sign": {"disagree": 0}, "on_each_pair's_order": {"disagree": 0}, "mean_difference": 0.09, "mean_absolute_difference_as_percent_of_the_mean_size": 11.7, "mean_absolute_difference_in_changes_between_members_as_percent_of_their_mean_size": 28.6}, "r²SCAN against HSE06": {"on_each_member's_sign": {"disagree": 0}, "on_each_pair's_order": {"disagree": 0}, "mean_difference": -0.06, "mean_absolute_difference_as_percent_of_the_mean_size": 7.8, "mean_absolute_difference_in_changes_between_members_as_percent_of_their_mean_size": 42.9}}}, {"quantity": "the classical barrier to capturing an electron, in eV, where the level is in the gap and the curves give one under 2.5", "methods_and_checks": ["DFT, in supercells of 120 to 224 sites, with the screened hybrid HSE06, r²SCAN with 1/ε∞ of exact exchange (DD-r²SCAN), the middle-range hybrid HISS and plain r²SCAN. Each has its own band edges and its own curves, along the line between the two charges' minima. A small v is a vacancy. These missed their lab check: half of 16 in HSE06 were 0.12 to 2.3 eV where the measured activation energy is under 0.09, so a high one doesn't show that the real capture is slow."], "members": [{"member": "(+2/+1)", "note": "Its own record has further notes. HSE06's, DD-r²SCAN's, HISS's and r²SCAN's rest on an extended curve."}, {"member": "(0/-1)", "note": "Its own record has further notes.", "HSE06": 0.0, "DD-r²SCAN": 0.07, "HISS": 0.04, "r²SCAN": 0.01}]}]}